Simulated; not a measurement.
{"formula": "Y4Cu3In", "space_group": "R-3m", "property": "electric field gradients and quadrupole couplings", "method": {"name": "r²SCAN", "program": "dft", "known_error": "In our tests on 74 crystals, 83 quadrupole couplings of various elements lay typically 10% from the measured ones, and within 25% four times in five, though small ones can be far off."}, "notes": ["The gradients are for atoms at rest. Vzz is the tensor's principal value of largest size. A coupling is the size of eQVzz/h, for the isotope's tabulated quadrupole moment Q (Stone, IAEA, INDC(NDS)-0833, 2021). A site's number counts its element's sites in the structure's order.", "Spin–orbit coupling is left out, which can move the gradients at and beside In. In our tests it moved some heavy elements' by next to nothing, and Bi's in Bi₂Se₃ by over half."], "caution": "Some of these results are doubtful; see the notes after them.", "values": {"sites": {"Y1": {"Vzz_1e21_V_per_m2": 0.23, "asymmetry": 0.0}, "Y2": {"Vzz_1e21_V_per_m2": -1.54, "asymmetry": 0.0}, "Cu1": {"Vzz_1e21_V_per_m2": 1.74, "asymmetry": 0.0, "Vzz_axis": "along c (towards a neighbouring Y)", "isotope": "63Cu", "quadrupole_coupling_size_MHz": 9.27, "highest_NQR_line_MHz": 4.63}, "Cu2": {"Vzz_1e21_V_per_m2": -0.17, "asymmetry": 0.0, "Vzz_axis": "along c (towards a neighbouring Y)", "isotope": "63Cu", "quadrupole_coupling_size_MHz": 0.879, "highest_NQR_line_MHz": 0.439}, "In": {"Vzz_1e21_V_per_m2": -3.29, "asymmetry": 0.0, "isotope": "115In", "quadrupole_coupling_size_MHz": 61.4, "highest_NQR_line_MHz": 10.2}}}, "structure": {"cell": {"a": 5.017, "c": 24.553}, "sites": [["Y", "6c", 0, 0, 0.118], ["Y", "6c", 0, 0, 0.369], ["Cu", "3a", 0, 0, 0], ["Cu", "6c", 0, 0, 0.2457], ["In", "3b", 0, 0, 0.5]], "relaxed_in": "r²SCAN", "starting_structure": "a calculated one from the Alexandria database"}, "ground_state": {"method": "r²SCAN", "program": "dft", "energy_above_hull_meV_per_atom": 54, "magnetic_order": "none"}, "notes_on_the_results": {"notes": ["At Cu2, a coarser mesh of k-points changes the gradient by 5%.", "By Löwdin's projections, Cu1's d orbitals hold 9.69 electrons, and dxy + dx²−y² − (dxz + dyz)/2 − dz² is 0.00, with z along the axis of Vzz; Cu2's d orbitals hold 9.71 electrons, and dxy + dx²−y² − (dxz + dyz)/2 − dz² is 0.00, with z along the axis of Vzz. These counts move charge from anions to cations, so they compare only between sites with like neighbours, and to about 0.03 electron. A positive imbalance makes Vzz more positive, but uneven p orbitals, which aren't counted, often outweigh it.", "At Y1, Y2 and In, a coarser mesh of k-points may change the gradient by up to a quarter, or by 0.04 × 10²¹ V/m² where it is small."]}, "run_times": {"this_property": ["r²SCAN single point with electric field gradients, 2 runs (8 atoms): 12 s (2,048 k-points) and 12 s (1,323 k-points) on 16 vCPUs (AMD EPYC).", "r²SCAN single point (8 atoms, 500 k-points): 21 s on 4 vCPUs (AMD EPYC).", "Together these used 7.8 vCPU-minutes."]}}